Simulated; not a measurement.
{"formula": "Ba2CmF8", "space_group": "C2/m", "property": "magnetic ordering temperature, exchange couplings and magnons", "method": {"name": "r²SCAN fit to collinear orders' energies, with a classical Monte Carlo", "program": "The DFT code and UppASD 6.0.2", "known_error": "Our tests had too few crystals with such spins to give its error."}, "notes": ["These values belong to the calculated collinear order, which may well not be the real one, and another order would have others.", "The couplings are from the energies of collinear orders, with the relaxed crystal held. 10 runs were made, in cells of up to 22 atoms. The k-meshes have 60 to 72 points.", "The Curie–Weiss temperature is much rougher than an ordering temperature, and can have the wrong sign where couplings compete.", "With the same couplings, quantum spins S would have mean-field and Curie–Weiss temperatures (S + 1)/S times as large as these classical ones.", "The remaining notes are on the crystal's structure and ground state.", "Nearly all the compounds of Cm from which the hull is built are copies of like elements' compounds, so a missing competing phase is likelier than usual.", "A partly filled 5f shell has several states in r²SCAN, and a calculation can end in one that is up to 0.1 eV per atom above the lowest, with another gap and another ranking of the magnetic orders.", "The ground state's moments on curium are the spins alone, without the orbital moments that spin–orbit coupling brings. The real moments on curium, and their order, may be quite different, or they may vanish.", "r²SCAN puts the filled 5f levels of curium too high and the empty ones too low, so the real gap may be much wider than r²SCAN's, as it was by 1.5 to 2 eV in our tests of three dioxides.", "r²SCAN can choose the wrong magnetic order, or give one to a crystal that really has none."], "caution": "The crystal's structure or ground state is in some doubt; see the notes after the results.", "structure": {"cell": {"a": 15.925, "b": 4.193, "c": 5.447, "beta": 108.33}, "sites": [["Ba", "4i", 0.3272, 0, 0.3178], ["Cm", "2a", 0, 0, 0], ["F", "4i", 0.0943, 0, 0.3832], ["F", "4i", 0.1265, 0, 0.9293], ["F", "4i", 0.2758, 0, 0.7474], ["F", "4i", 0.4874, 0, 0.2087]], "relaxed_in": "r²SCAN", "starting_structure": "a guess, made by putting other elements into another crystal's structure, with its cell estimated from like compounds, by learned potentials and a fit to DFT's volumes"}, "values": {"curie_temperature_K": null}, "ground_state": {"method": "r²SCAN", "program": "dft", "energy_above_hull_meV_per_atom": 0, "magnetic_order": "ferromagnetic", "kind_of_order_is_decided_in_this_method": false}, "notes_on_the_results": {"notes": ["Because of the f moments of Cm, none of the figures below is given as a value.", "They are fitted to E = −Σ J e·e over pairs of unit vectors, so a positive J favours parallel spins. There are 5 couplings, out to 8.4 Å, which take in those of longer bonds. The fit has no separate term for one bond within that reach, at 8.39 Å, so its coupling is either missing or taken in by others. They have as many terms as there are energies, so nothing tests the fit. The spins are Cm 6.0 μB, by the orders' net moments. Spin–orbit coupling is left out, and the functional describes the f moments of Cm badly, so what follows may be far from the truth.", "The chief couplings in meV, each with the first atom's number of such neighbours: Cm–Cm +1.10 (2 at 4.19 Å), +0.06 (2 at 5.45 Å), +0.01 (4 at 6.87 Å), +0.01 (4 at 8.23 Å), +0.01 (4 at 8.38 Å).", "All of one atom's couplings add up to: Cm +2.41 meV.", "In the model this order is stable against every small turn, so no spiral, canting or other order lies lower.", "In a classical Monte Carlo (UppASD) it orders at 3.5 K, against 9.3 K in mean field. The Curie–Weiss temperature is +9.3 K for these classical spins.", "Magnons, by UppASD's linear spin-wave theory without anisotropy: their band is 1.6 meV wide, and the stiffness D of ħω = Dq² is 1.4 meV Å², the geometric mean of three principal values that run from 0.53 to 6.6. That is an exchange stiffness A of 0.02 pJ/m.", "The remaining notes are on the crystal's structure and ground state.", "The magnetic order is undecided, since the lowest states are too close to rank with confidence.", "The gap depends on the order: in r²SCAN and on the same k-points, another state, with opposed spins and no net moment, has a gap that is 0.06 eV wider."]}, "run_times": {"this_property": ["r²SCAN single point, 10 runs (22 atoms, spin-polarised): from 17 s (60 k-points) to 61 s (72 k-points) on 16 vCPUs, summing to 5.2 min.", "UppASD, classical Heisenberg Monte Carlo temperature scan with the model's ground state and spin waves (1 spin and 8 couplings per cell, supercells of some thousands of spins): 18 s on 16 vCPUs (AMD EPYC).", "Together these used 88 vCPU-minutes."]}}